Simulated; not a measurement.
{"formula": "RbSrBrCl2", "space_group": "P4/mbm", "property": "effective masses", "method": {"name": "r²SCAN+rVV10 without spin–orbit coupling or phonons, as the bare bands' conductivity masses, averaged over each edge's carriers at 300 K", "program": "The DFT code and BoltzTraP2 26.3.1", "known_error": "We have no test on bands as narrow as its holes', whose masses depend strongly on the functional, and whose real carriers often hop as small polarons, while in our tests the electrons' masses of 12 semiconductors were 8% off HSE06's."}, "notes": ["A carrier's mass is the harmonic mean over directions.", "The distance to the next band is the least at one k-point, among the states within 0.1 eV of the edge.", "Spin–orbit coupling splits a degenerate valence top, and can make the holes' density-of-states mass lighter.", "The remaining notes are on the crystal's structure and ground state.", "The gap of a halide in r²SCAN+rVV10 is typically 25 to 35% too narrow, by our tests."], "caution": "Some of these results are doubtful; see the notes after them.", "values": {"electron_mass_mₑ": 0.42, "electron_masses_by_direction_mₑ": {"in the ab plane": 0.41, "along c": 0.43}, "electron_density_of_states_mass_mₑ": 0.41, "effective_density_of_conduction_states_at_300_K_per_cm3": 6.6e+18, "conduction_bottom_at": "Γ", "distance_to_the_next_conduction_band_eV": 0.78, "hole_mass_mₑ": 3.8, "hole_masses_by_direction_mₑ": {"in the ab plane": 2.7, "along c": 16}, "hole_density_of_states_mass_mₑ": 8.6, "effective_density_of_valence_states_at_300_K_per_cm3": 6.4e+20, "valence_top_at": "Γ", "distance_to_the_next_valence_band_eV": 0.0}, "structure": {"cell": {"a": 7.603, "c": 5.977}, "sites": [["Rb", "2c", 0, 0.5, 0.5], ["Sr", "2a", 0, 0, 0], ["Br", "2b", 0, 0, 0.5], ["Cl", "4g", 0.1663, 0.6663, 0]], "relaxed_in": "r²SCAN+rVV10", "starting_structure": "a calculated one, made by putting other elements into a structure from the Materials Project or the Crystallography Open Database and relaxing it with the learned potential PET-OMat"}, "ground_state": {"method": "r²SCAN+rVV10", "program": "dft", "energy_above_hull_meV_per_atom": 55, "magnetic_order": "none"}, "notes_on_the_results": {"notes": ["Two bands meet at the valence top, to within 5 meV.", "With spin–orbit coupling the valence top is at Z, so the holes' masses may differ from these."]}, "run_times": {"this_property": ["r²SCAN+rVV10 single point with band energies, 3 runs (10 atoms, 36 k-points): from 11 s (bands at 1 k-point) to 20 s (bands at 23 k-points) on 4 vCPUs (Intel Xeon), summing to 43 s.", "r²SCAN+rVV10 single point with band energies, 4 runs (10 atoms, 36 k-points): from 12 s to 19 s (both of those: bands at 320 k-points) on 16 vCPUs (Intel Xeon), summing to 68 s.", "BoltzTraP2, band interpolation and Boltzmann transport (10 atoms, 8 bands, 363 irreducible k-points): 6 s on 4 vCPUs (AMD EPYC).", "Together these used 21 vCPU-minutes."]}}